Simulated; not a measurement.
{"formula": "Sr3Ag2Au3", "space_group": "Cmcm", "property": "electric field gradients and quadrupole couplings", "method": {"name": "r²SCAN", "program": "dft", "known_error": "These runs use's own PAW data, which differ from the ground state's."}, "notes": ["The gradients are for atoms at rest. Vzz is the tensor's principal value of largest size. A coupling is the size of eQVzz/h, for the isotope's tabulated quadrupole moment Q (Stone, IAEA, INDC(NDS)-0833, 2021). A site's number counts its element's sites in the structure's order.", "Spin–orbit coupling is left out, which can move the gradients at and beside Au. In our tests it moved some heavy elements' by next to nothing, and Bi's in Bi₂Se₃ by over half."], "caution": "Some of these results are doubtful; see the notes after them.", "values": {"sites": {"Sr1": {"Vzz_1e21_V_per_m2": -2.27, "asymmetry": 0.31, "isotope": "87Sr", "quadrupole_coupling_size_MHz": 16.7, "highest_NQR_line_MHz": 2.77}, "Sr2": {"Vzz_1e21_V_per_m2": -2.05, "asymmetry": 0.59, "isotope": "87Sr", "quadrupole_coupling_size_MHz": 15.1, "highest_NQR_line_MHz": 2.44}, "Ag": {"Vzz_1e21_V_per_m2": 5.88, "asymmetry": 0.02}, "Au1": {"Vzz_1e21_V_per_m2": -11.8, "asymmetry": 0.85, "Vzz_axis": "along c", "isotope": "197Au", "quadrupole_coupling_size_MHz": 156, "highest_NQR_line_MHz": 86.7}, "Au2": {"Vzz_1e21_V_per_m2": 19.1, "asymmetry": 0.52, "Vzz_axis": "at 83° to its shortest bond (to Ag)", "isotope": "197Au", "quadrupole_coupling_size_MHz": 253, "highest_NQR_line_MHz": 132}}}, "structure": {"cell": {"a": 4.678, "b": 11.422, "c": 15.757}, "sites": [["Sr", "4c", 0, 0.1319, 0.25], ["Sr", "8f", 0, 0.4098, 0.1023], ["Ag", "8f", 0, 0.2898, 0.6006], ["Au", "4c", 0, 0.8451, 0.25], ["Au", "8f", 0, 0.1088, 0.0423]], "relaxed_in": "r²SCAN", "starting_structure": "a calculated one from the Alexandria database"}, "ground_state": {"method": "r²SCAN", "program": "dft", "energy_above_hull_meV_per_atom": 18, "magnetic_order": "none"}, "notes_on_the_results": {"notes": ["By Löwdin's projections in the DFT code, Au1's d orbitals hold 9.72 electrons, and dxy + dx²−y² − (dxz + dyz)/2 − dz² is 0.00, with z along the axis of Vzz; Au2's d orbitals hold 9.74 electrons, and dxy + dx²−y² − (dxz + dyz)/2 − dz² is 0.00, with z along the axis of Vzz. These counts move charge from anions to cations, so they compare only between sites with like neighbours, and to about 0.03 electron. A positive imbalance makes Vzz more positive, but uneven p orbitals, which aren't counted, often outweigh it.", "The gradient at Au1 and Au2 is less sure than the known error says. Those of linear gold(I) were 11 to 38% too small, and those of square-planar gold(III) up to 1.9 mm/s off, most of all where the measured one is near zero.", "At Sr1, Sr2 and Ag, a coarser mesh of k-points may change the gradient by up to a quarter, or by 0.04 × 10²¹ V/m² where it is small.", "Where the asymmetry is near 1, Vzz's sign and axis say little."]}, "run_times": {"this_property": ["r²SCAN single point with electric field gradients (16 atoms, 480 k-points): 4.3 min on 4 vCPUs (Intel Xeon).", "r²SCAN single point with electric field gradients on a coarser k-mesh as a check (16 atoms, 288 k-points): 2.2 min on 4 vCPUs (Intel Xeon).", "r²SCAN single point (16 atoms, 288 k-points): 28 s on 16 vCPUs (AMD EPYC).", "Together these used 34 vCPU-minutes."]}}